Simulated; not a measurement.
{"formula": "Ba2Zn2As3", "space_group": "C2/m", "property": "band gap", "method": {"name": "HSE06, without phonons or spin–orbit coupling, but for the values that name the coupling", "program": "dft"}, "notes": ["HSE06's band edges were sought on its k-mesh, at points where the ground state's bands lie at or near their edges, and where its own levels pointed to a narrower gap. So a place that symmetry doesn't fix is usually taken from those bands, and is only rough.", "The change that spin–orbit coupling makes to the gap is from HSE06 made self-consistent with it.", "Coordinates of k are in the reciprocal axes of the conventional cell."], "values": {"band_gap_eV": 0.57, "gap_type": "indirect", "valence_top_at": "near k = (0.47, 0, 0.2)", "conduction_bottom_at": "near k = (0.71, 0, −0.04)", "least_direct_gap_eV": 0.62, "least_direct_gap_at": "near k = (0.57, 0, 0.08)", "band_gap_with_spin_orbit_eV": 0.55, "valence_top_with_spin_orbit_at": "near k = (0.33, 0, 0.29)", "conduction_bottom_with_spin_orbit_at": "near k = (0.72, 0, −0.1)", "least_direct_gap_with_spin_orbit_eV": 0.61}, "structure": {"cell": {"a": 16.971, "b": 4.372, "c": 12.284, "beta": 126.45}, "sites": [["Ba", "4i", 0.108, 0, 0.4484], ["Ba", "4i", 0.2336, 0, 0.8371], ["Zn", "4i", 0.0837, 0, 0.1402], ["Zn", "4i", 0.4633, 0, 0.1865], ["As", "4i", 0.1016, 0, 0.9486], ["As", "4i", 0.3586, 0, 0.721], ["As", "4i", 0.4305, 0, 0.3773]], "relaxed_in": "r²SCAN+rVV10", "starting_structure": "a calculated one, made by putting other elements into a structure from the Materials Project or the Crystallography Open Database and relaxing it with the learned potential PET-OMat"}, "ground_state": {"method": "r²SCAN+rVV10", "program": "dft", "energy_above_hull_meV_per_atom": 22, "band_gap_eV": 0.24, "magnetic_order": "none"}, "notes_on_the_results": {"notes": ["At their nearest, the two edges' k-points lie 0.13 Å⁻¹ apart."], "on_the_method": {"known_error": "In our tests on 27 semiconductors to which it gave under 1 eV, HSE06 missed the measured gap by 0.2 eV on average."}}, "run_times": {"this_property": ["HSE06 single point with band energies, 7 runs (14 atoms): from 33 s (16 k-points, bands at 6 k-points) to 75 s (16 k-points, bands at 10 k-points) on 16 vCPUs, summing to 6.1 min.", "r²SCAN+SOC single point with band energies (14 atoms, 40 k-points, with a search for the band edges over many further k-points): 33 s on 16 vCPUs (AMD EPYC).", "HSE06+SOC single point with band energies, 3 runs (14 atoms, 16 k-points): from 1.8 min (bands at 4 k-points) to 3.3 min (bands at 10 k-points) on 32 vCPUs (AMD EPYC), summing to 8.3 min.", "r²SCAN single point (14 atoms, 36 k-points): 13 s on 4 vCPUs (AMD EPYC).", "r²SCAN single point (14 atoms, 120 k-points): 7 s on 16 vCPUs (AMD EPYC).", "r²SCAN single point with band energies, 2 runs (14 atoms, 81 k-points): 12 s (bands at 45 k-points) and 18 s (bands at 139 k-points) on 16 vCPUs (AMD EPYC).", "r²SCAN single point with band energies (14 atoms, 81 k-points, bands at 11 k-points): 26 s on 4 vCPUs (AMD EPYC).", "Together these used 6.4 vCPU-hours."]}}